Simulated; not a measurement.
{"formula": "DyTiO3Cl", "space_group": "C2/m", "property": "large polarons", "method": {"name": "r²SCAN, by Fröhlich's model and Feynman's solution of it, from the band masses, the Born charges and the vibrations at Γ", "program": "our DFT code", "known_error": "In our tests on six simple semiconductors and halides, the electrons' coupling lay within 20% of the value that follows from measurements in five (listed by Devreese, arXiv:cond-mat/0004497) and was half of it in CuCl (whose measured phonon we took from memory), and holes, edges of d or f bands and compounds of Pb, Bi or Po weren't tested; none of those tests used our PAW files with 4f in the core."}, "notes": ["With 4f held in the core, the band edges are those of the other electrons, and the real crystal may have a 4f level between them.", "Masses are in electron masses, at the polar phonons' energy from each band edge, and α is the Fröhlich coupling. The model leaves out short-range forces, which can trap a carrier whatever its α.", "Here k is in the reciprocal vectors of the cell that is given.", "The remaining notes are on the crystal's structure and ground state.", "Dy is calculated as trivalent, with its 4f electrons held in the core, so their moment and levels are left out. Its PAW file is pslibrary's, regenerated with an added f projector that was set by agreement with VASP.", "The gap in r²SCAN is usually too narrow, but the 4f levels that are left out, above all Pr's and Tb's, can really lie inside a wide gap, and make the real one narrower still."], "values": {"electron_frohlich_coupling": 7.78, "electron_polaron_binding_meV": null, "electron_polaron_mass_m_e": null, "hole_frohlich_coupling": null, "hole_polaron_binding_meV": null, "hole_polaron_mass_m_e": null, "mean_longitudinal_polar_phonon_meV": 65}, "structure": {"cell": {"a": 9.758, "b": 3.886, "c": 9.818, "beta": 106.74}, "sites": [["Dy", "4i", 0.222, 0, 0.2043], ["Ti", "4i", 0.3811, 0, 0.57], ["O", "4i", 0.1684, 0, 0.4351], ["O", "4i", 0.3502, 0, 0.7483], ["O", "4i", 0.4222, 0, 0.3757], ["Cl", "4i", 0.113, 0, 0.9041]], "relaxed_in": "r²SCAN", "starting_structure": "a calculated one from the Materials Project"}, "ground_state": {"method": "r²SCAN", "program": "our DFT code", "energy_above_hull_meV_per_atom": 0, "magnetic_order_without_4f_moments": "none"}, "notes_on_the_results": {"notes": ["ε∞ is 4.29 and ε₀ is 19.7, and 1/ε∞ − 1/ε₀, as a mean over directions, is 0.179. The longitudinal polar modes that screen most lie between 28 and 98 meV. One mean stands for them only roughly.", "Electrons, at the zone-boundary point k = (1, 0, 0): the conductivity mass is 5.5, and α uses ⟨√m⟩² = 8.6. Summed over the polar modes, α is 7.78, and with a mean phonon of 63 meV the length √(ħ/2mω) is 2.7 Å. The polaron is bound by 588 meV, and its mass is 1400. With the band's anisotropy, the coupling is taken to add to the polaron's mass as α = 11.84 would in a round band. By direction and band, the masses run from about 2.2 to 49 or more, so one mass stands for them only roughly. The polaron's binding and mass count as no value, since so strongly coupled a carrier may well trap itself and hop, which a large polaron's model doesn't describe.", "Holes, at a point near k = (0.54, 0, −0.58): the conductivity mass is 2.3, and α uses ⟨√m⟩² = 2.5. Summed over the polar modes, α is 4.25, and with a mean phonon of 65 meV the length √(ħ/2mω) is 4.8 Å. The polaron is bound by 292 meV, and its mass is 6.5. So heavy a carrier, with so short a length, may really be a small polaron, which this model doesn't describe. None of these numbers for the holes counts as a value, since in r²SCAN another valley at Γ, or a flat stretch of the band, lies within 0.05 eV of their edge, and the model leaves that out."]}, "run_times": {"this_property": ["Our DFT code, r²SCAN DFPT Γ-point phonons, permittivity and Born charges with their ground state (12 atoms, 48 k-points, 192-point k-mesh for the field's response in a reduced basis, 320-point k-mesh for the sum of the electric susceptibility): 5.4 min on 16 vCPUs (AMD EPYC).", "Our DFT code, r²SCAN single point with band energies, 2 runs (12 atoms, 48 k-points): 8 s (bands at 197 k-points) and 9 s (bands at 105 k-points) on 16 vCPUs (AMD EPYC).", "Our DFT code, r²SCAN single point with band energies, 4 runs (12 atoms, 48 k-points): from 9 s (bands at 1 k-point) to 10 s (bands at 12 k-points) on 4 vCPUs (AMD EPYC), summing to 38 s.", "Together these used 93 vCPU-minutes."]}}